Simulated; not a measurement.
{"material": "amorphous SiO₂/largely crystalline HfO₂ with an oxide layer of 50% Nb and 50% W", "family": "dipole layers between amorphous silica and largely crystalline hafnia", "design": {"dopant": "W", "codopant": "Nb", "share": 50}, "added_cations_1e14_per_cm2": {"Nb": 3.63, "W": 3.63}, "method": "Learned potentials made this structure. NEP89 quenched the two films, and PET-MAD relaxed them, and then, with every mass set to 25 u, melted the middle of the stack at 5000 K, held it at 3200 K for 4.5 ps, cooled it to 1400 K in 9 ps and then to 100 K, and relaxed it. r²SCAN at 500 eV (PAW, Γ point, dipole correction) then relaxed it for up to 12 steps, towards 0.12 eV/Å. Atoms tagged 0 stayed where the potentials put them, and those tagged 2 moved as one body. The undoped stacks' and crystalline oxides' values were calculated beforehand in the DFT code, with the same PAW files. A threshold shift is the vacuum step of a blank, which is the same stack with a layer of HfO₂, less this stack's.", "check_against_measurements": "This method missed its check: for six elements, differences between mean shifts were 0.32 V off, where 0.25 was allowed and predicting no change gives 0.44. That supports a large change's direction, and not its size. The other quantities are unchecked. No measured shift was compared for Nb. No measured shift was compared for W.", "limits": "There is no silicon channel, gate metal or fixed charge, and the layer was put at the interface by hand. The potentials have no explicit long-range electrostatics. PET-MAD's energies favour large dipoles more than r²SCAN's do, so it probably exaggerates differences between layers. The slab's free faces can set its gap. The melt's height is fixed by an assumed volume for each oxide, which the added thickness mostly repeats.", "note": "This is one small glass. Its step scatters from glass to glass by 0.6 to 1.2 V, depending on the layer, so only the mean of many is a prediction. A state's shares are as the DFT code divides it among the atoms, and another division would give other shares.", "zero_of_the_shifts": "The blank only adds HfO₂ to HfO₂, which should shift nothing, yet its vacuum step lies 0.26 ± 0.05 V from that of the stack with no layer, for an unknown cause. So the zero of these shifts is unsure by about that much, and those from the blank were mostly more negative than the measured ones. This layer's mean shift is negative from the blank and positive from the stack with no layer, so the calculation doesn't show which way it moves a threshold.", "threshold_shift_of_all_cells_V": {"mean": -0.251, "standard_error": 0.067, "cells": 125, "mean_from_the_stack_with_no_layer": 0.015}, "r2SCAN": {"vacuum_step_hafnia_less_silica_eV": -1.553, "slab_gap_eV": 2.979, "highest_filled_state_shares": {"O": 0.94, "Si": 0.0, "Hf": 0.04, "Nb": 0.01, "W": 0.0}, "lowest_empty_state_shares": {"O": 0.35, "Si": 0.01, "Hf": 0.03, "Nb": 0.25, "W": 0.36}, "threshold_shift_V": 0.052, "largest_force_left_eV_per_angstrom": 0.057, "dopants": {"Nb": {"effective_coordination_number": 4.73, "oxygen_bond_angstrom": 1.925, "share_of_its_oxygens_on_Si": 0.15, "share_of_its_oxygens_on_Hf": 0.45}, "W": {"effective_coordination_number": 4.37, "oxygen_bond_angstrom": 1.825, "share_of_its_oxygens_on_Si": 0.32, "share_of_its_oxygens_on_Hf": 0.26}}, "Si_O_Si_bridges": 42, "oxygens_on_one_Si": 12, "O_O_bonds": 0}, "structure_from_the_learned_potentials": {"cell_angstrom": [10.5, 10.5, 30.0], "elements": "O Si O O O O Si O O O Si O O O Si O O Si O Si O Si O O O Si O Si Si O Si Si O O O O Si O O O O O Si O O O O O Si Si Si Si O O O O O O O O Si O O Si Si Si O O Si O Si O O Hf O Hf Hf Hf Hf O Hf O Hf Hf O O Hf O Hf O Hf O Hf O O Hf O O O Hf O Hf O O O O O O O O O O Hf O O O O O O O O O O O Hf Hf Hf O Hf O O Hf O O O O Hf O Hf O Hf O O O O O Nb O O O W O Nb O W O O O O W O O O O O Nb O O O O O Nb W O", "tags": "010100001001101001000101011101000010001111011110110101011011111010010011112211221221121212112222111112212221122121222111122212211112121112222121111111111111111111111111111111", "positions_angstrom": [[2.121, 7.28, 5.062], [6.479, 8.633, 9.778], [10.264, 1.556, 7.797], [1.772, 3.828, 16.628], [2.691, 8.242, 7.552], [8.355, 8.876, 6.617], [4.831, 10.38, 5.946], [0.05, 10.174, 5.836], [4.318, 0.702, 12.195], [6.27, 8.581, 8.185], [0.687, 0.964, 6.574], [2.137, 4.689, 13.83], [1.371, 2.459, 9.767], [10.127, 7.461, 5.433], [2.562, 7.552, 10.864], [0.096, 8.623, 7.849], [5.405, 4.219, 6.212], [5.21, 6.033, 9.973], [1.073, 3.748, 7.402], [0.381, 2.865, 8.556], [3.674, 9.359, 5.368], [8.932, 2.783, 10.446], [3.021, 3.514, 5.539], [1.127, 0.018, 13.727], [0.8, 4.905, 5.078], [1.655, 1.553, 13.882], [10.184, 8.476, 16.469], [10.167, 9.854, 13.587], [0.868, 6.426, 5.646], [3.802, 6.761, 10.212], [1.425, 3.586, 5.827], [3.498, 0.993, 8.168], [4.831, 1.484, 5.472], [4.603, 10.494, 7.538], [8.737, 1.203, 10.143], [6.742, 6.724, 6.455], [9.913, 8.779, 6.387], [4.023, 2.496, 7.771], [3.419, 0.729, 9.742], [10.346, 5.482, 13.106], [6.421, 6.003, 15.158], [9.655, 10.056, 12.067], [6.857, 8.356, 6.699], [6.39, 7.102, 10.286], [1.566, 4.496, 11.299], [9.575, 3.578, 9.192], [7.51, 3.434, 10.712], [1.055, 6.288, 7.265], [1.431, 5.45, 12.595], [6.526, 4.037, 11.827], [1.317, 7.613, 8.155], [10.24, 7.429, 15.281], [0.813, 2.128, 5.424], [7.483, 7.806, 13.157], [2.126, 0.716, 7.316], [4.711, 7.095, 13.057], [1.966, 2.049, 12.351], [6.137, 9.443, 5.703], [7.872, 9.274, 10.266], [1.404, 7.447, 9.738], [3.971, 10.253, 10.9], [10.031, 2.857, 11.645], [6.987, 3.644, 16.44], [5.452, 5.758, 6.825], [8.419, 10.491, 11.148], [3.242, 7.932, 6.034], [4.287, 6.706, 6.219], [5.346, 9.563, 10.439], [4.372, 2.923, 6.228], [5.309, 5.519, 8.432], [1.137, 2.936, 11.308], [7.524, 5.092, 12.667], [2.389, 9.839, 19.166], [9.752, 8.623, 20.743], [2.588, 3.393, 22.917], [4.338, 4.808, 23.403], [6.077, 1.811, 17.0], [0.936, 0.716, 19.4], [4.338, 10.055, 23.416], [6.092, 5.92, 23.122], [5.903, 8.636, 20.813], [9.587, 3.39, 22.921], [0.838, 4.805, 23.403], [2.644, 8.826, 20.774], [0.927, 2.007, 21.052], [2.588, 0.668, 23.12], [7.859, 0.566, 19.48], [4.337, 8.681, 24.888], [2.596, 3.246, 20.731], [7.834, 3.432, 24.875], [9.625, 3.02, 20.859], [4.229, 2.128, 20.897], [9.589, 2.139, 24.505], [2.587, 8.642, 22.933], [4.334, 3.436, 24.873], [0.839, 10.053, 23.416], [0.91, 6.353, 15.367], [0.799, 0.798, 17.239], [9.232, 6.803, 20.096], [2.601, 2.062, 16.901], [7.916, 0.688, 17.366], [7.84, 4.805, 23.406], [0.838, 6.24, 24.933], [7.869, 9.585, 21.158], [4.339, 0.996, 24.933], [6.085, 3.395, 22.919], [6.086, 8.643, 22.933], [2.594, 5.062, 19.448], [7.842, 4.478, 21.268], [0.839, 0.995, 24.934], [0.841, 3.434, 24.873], [0.805, 9.881, 21.26], [2.588, 7.386, 24.512], [0.536, 2.6, 14.47], [7.844, 6.239, 24.936], [9.588, 0.662, 23.125], [6.09, 0.668, 23.122], [1.096, 7.449, 20.475], [9.571, 1.687, 19.328], [7.774, 1.916, 21.085], [9.524, 4.433, 19.343], [9.589, 5.918, 23.118], [9.586, 8.639, 22.931], [4.338, 6.241, 24.932], [5.96, 2.983, 20.77], [7.837, 10.053, 23.418], [6.088, 2.143, 24.503], [4.384, 2.738, 17.178], [4.491, 5.815, 19.567], [0.766, 4.509, 21.264], [2.856, 1.548, 14.948], [2.589, 2.144, 24.502], [6.355, 9.444, 19.041], [2.587, 5.92, 23.117], [9.406, 4.347, 15.756], [7.067, 8.597, 16.472], [9.622, 10.34, 16.726], [7.838, 0.994, 24.938], [9.59, 7.386, 24.512], [0.838, 8.681, 24.888], [6.09, 7.388, 24.514], [6.332, 1.839, 19.033], [7.834, 8.68, 24.889], [9.649, 9.706, 19.05], [4.593, 8.198, 15.737], [5.747, 9.7, 13.759], [7.82, 5.506, 19.657], [1.975, 6.902, 12.214], [4.938, 7.284, 18.163], [5.943, 2.84, 12.714], [8.715, 6.514, 12.775], [5.372, 4.826, 11.033], [0.631, 5.788, 19.557], [7.333, 0.625, 12.224], [7.782, 5.191, 16.075], [4.126, 7.419, 20.679], [6.108, 4.51, 19.256], [2.895, 9.099, 11.208], [9.178, 6.95, 11.212], [5.527, 8.792, 17.24], [7.856, 5.963, 17.674], [0.507, 6.137, 17.891], [9.269, 10.48, 14.772], [8.834, 6.611, 15.005], [4.372, 9.847, 21.324], [0.798, 4.405, 15.209], [6.082, 1.49, 14.917], [10.245, 8.203, 13.785], [4.962, 0.023, 17.076], [4.432, 4.627, 21.256], [2.227, 2.232, 18.943], [5.76, 7.725, 14.236], [5.855, 0.931, 13.25], [6.617, 6.803, 20.322]]}, "structure_after_r2SCAN": {"cell_angstrom": [10.5, 10.5, 30.0], "elements": "O Si O O O O Si O O O Si O O O Si O O Si O Si O Si O O O Si O Si Si O Si Si O O O O Si O O O O O Si O O O O O Si Si Si Si O O O O O O O O Si O O Si Si Si O O Si O Si O O Hf O Hf Hf Hf Hf O Hf O Hf Hf O O Hf O Hf O Hf O Hf O O Hf O O O Hf O Hf O O O O O O O O O O Hf O O O O O O O O O O O Hf Hf Hf O Hf O O Hf O O O O Hf O Hf O Hf O O O O O Nb O O O W O Nb O W O O O O W O O O O O Nb O O O O O Nb W O", "tags": "010100001001101001000101011101000010001111011110110101011011111010010011112211221221121212112222111112212221122121222111122212211112121112222121111111111111111111111111111111", "positions_angstrom": [[2.121, 7.28, 5.062], [6.436, 8.627, 9.784], [10.264, 1.556, 7.797], [1.602, 3.844, 16.698], [2.691, 8.242, 7.552], [8.355, 8.876, 6.617], [4.831, 10.38, 5.946], [0.05, 10.174, 5.836], [4.241, 0.654, 12.228], [6.27, 8.581, 8.185], [0.687, 0.964, 6.574], [2.054, 4.753, 13.923], [1.361, 2.491, 9.79], [10.127, 7.461, 5.433], [2.511, 7.522, 10.88], [0.096, 8.623, 7.849], [5.405, 4.219, 6.212], [5.169, 6.008, 9.978], [1.073, 3.748, 7.402], [0.381, 2.865, 8.556], [3.674, 9.359, 5.368], [8.916, 2.748, 10.457], [3.021, 3.514, 5.539], [1.009, 0.052, 13.772], [0.8, 4.905, 5.078], [1.539, 1.584, 13.933], [10.004, 8.468, 16.6], [10.059, 9.865, 13.697], [0.868, 6.426, 5.646], [3.743, 6.694, 10.254], [1.425, 3.586, 5.827], [3.498, 0.993, 8.168], [4.831, 1.484, 5.472], [4.603, 10.494, 7.538], [8.728, 1.16, 10.188], [6.742, 6.724, 6.455], [9.913, 8.779, 6.387], [4.023, 2.496, 7.771], [3.398, 0.734, 9.744], [10.274, 5.481, 13.188], [6.298, 5.978, 15.223], [9.536, 10.022, 12.175], [6.857, 8.356, 6.699], [6.319, 7.104, 10.305], [1.513, 4.507, 11.371], [9.554, 3.544, 9.197], [7.49, 3.381, 10.745], [1.055, 6.288, 7.265], [1.356, 5.469, 12.656], [6.476, 3.98, 11.833], [1.317, 7.613, 8.155], [10.089, 7.439, 15.397], [0.813, 2.128, 5.424], [7.36, 7.745, 13.205], [2.126, 0.716, 7.316], [4.571, 7.059, 13.122], [1.922, 2.064, 12.408], [6.137, 9.443, 5.703], [7.818, 9.259, 10.314], [1.371, 7.422, 9.735], [3.922, 10.238, 10.899], [10.005, 2.847, 11.659], [6.831, 3.633, 16.547], [5.452, 5.758, 6.825], [8.348, 10.476, 11.208], [3.242, 7.932, 6.034], [4.287, 6.706, 6.219], [5.296, 9.564, 10.425], [4.372, 2.923, 6.228], [5.309, 5.519, 8.432], [1.11, 2.941, 11.338], [7.45, 5.026, 12.712], [2.24, 9.921, 19.309], [9.602, 8.689, 20.882], [2.443, 3.45, 23.059], [4.193, 4.864, 23.545], [5.919, 1.799, 17.102], [0.771, 0.781, 19.537], [4.193, 10.112, 23.559], [5.948, 5.976, 23.265], [5.755, 8.683, 20.951], [9.442, 3.447, 23.063], [0.693, 4.862, 23.545], [2.494, 8.905, 20.914], [0.778, 2.073, 21.193], [2.443, 0.724, 23.263], [7.7, 0.625, 19.61], [4.192, 8.738, 25.03], [2.44, 3.305, 20.858], [7.689, 3.489, 25.018], [9.47, 3.079, 21.001], [4.075, 2.199, 21.018], [9.444, 2.196, 24.647], [2.442, 8.698, 23.075], [4.19, 3.492, 25.016], [0.694, 10.11, 23.559], [0.754, 6.359, 15.501], [0.625, 0.816, 17.368], [9.061, 6.888, 20.192], [2.4, 2.076, 17.007], [7.771, 0.723, 17.496], [7.695, 4.862, 23.548], [0.693, 6.296, 25.076], [7.717, 9.65, 21.302], [4.194, 1.053, 25.075], [5.94, 3.452, 23.061], [5.941, 8.7, 23.075], [2.453, 5.12, 19.607], [7.703, 4.551, 21.397], [0.694, 1.052, 25.077], [0.696, 3.491, 25.016], [0.646, 9.958, 21.401], [2.444, 7.443, 24.654], [0.414, 2.649, 14.465], [7.699, 6.296, 25.079], [9.443, 0.719, 23.268], [5.945, 0.725, 23.265], [0.929, 7.531, 20.624], [9.408, 1.756, 19.472], [7.614, 1.977, 21.219], [9.385, 4.499, 19.49], [9.444, 5.974, 23.261], [9.441, 8.696, 23.074], [4.193, 6.298, 25.074], [5.811, 3.042, 20.897], [7.692, 10.11, 23.561], [5.944, 2.2, 24.646], [4.211, 2.683, 17.269], [4.358, 5.865, 19.699], [0.619, 4.572, 21.406], [2.69, 1.556, 15.056], [2.444, 2.201, 24.644], [6.221, 9.449, 19.171], [2.442, 5.977, 23.26], [9.252, 4.33, 15.781], [7.031, 8.605, 16.636], [9.458, 10.336, 16.86], [7.694, 1.051, 25.08], [9.445, 7.443, 24.654], [0.694, 8.738, 25.03], [5.945, 7.445, 24.656], [6.166, 1.872, 19.148], [7.689, 8.736, 25.032], [9.496, 9.763, 19.192], [4.545, 8.187, 15.816], [5.68, 9.665, 13.798], [7.673, 5.566, 19.771], [1.878, 6.92, 12.236], [4.85, 7.259, 18.244], [5.862, 2.807, 12.732], [8.607, 6.465, 12.863], [5.352, 4.786, 11.019], [0.489, 5.856, 19.705], [7.236, 0.614, 12.253], [7.645, 5.164, 16.153], [3.963, 7.504, 20.743], [5.981, 4.546, 19.373], [2.858, 9.073, 11.194], [9.089, 6.919, 11.313], [5.459, 8.771, 17.343], [7.743, 5.933, 17.761], [0.411, 6.193, 18.043], [9.175, 10.498, 14.893], [8.696, 6.616, 15.076], [4.231, 9.898, 21.468], [0.669, 4.432, 15.25], [5.939, 1.469, 14.972], [10.142, 8.224, 13.917], [4.87, -0.013, 17.171], [4.308, 4.693, 21.394], [2.047, 2.303, 19.06], [5.636, 7.694, 14.281], [5.761, 0.906, 13.296], [6.431, 6.824, 20.475]]}, "run_times": ["melt and quench of 2 cells with the learned potential PET-MAD, 64 runs (174 atoms): 2,181 to 5,642 s each on 4 vCPUs (AMD EPYC, Intel Xeon).", "r²SCAN relaxation, 128 runs (174 atoms): 111 to 949 s each on 16 vCPUs (AMD EPYC, Intel Xeon).", "HSE06 single point, 4 runs (174 atoms): 442 to 530 s each on 16 vCPUs (AMD EPYC)."]}